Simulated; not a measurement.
{"formula": "Cs4PbBr6", "space_group": "R-3c", "property": "the optical frequencies, with the atoms that move in each", "method": {"name": "lattice dynamics at Γ, starting from the crystal as relaxed in BEEF-vdW", "program": "VASP 6.6.1", "run_in": "BEEF-vdW", "as_run": ["VASP calculated the vibrations at Γ from displacements in BEEF-vdW, for the relaxed crystal."], "in_general": "The harmonic frequencies at the zone centre of the primitive cell are calculated in the ground state's own method and magnetic order, for a metal or an insulator. They leave out the longitudinal shift, anharmonicity and the rest of the zone, so they can't show that a crystal is stable. Against 15 or more crystals' measurements, r²SCAN's and HSE06's highest frequency was typically 2 or 3% off, more if soft. Our DFT code gives the force constants, or VASP the forces on displaced atoms, from which our own scripts take them. The scripts impose the crystal's symmetry and the acoustic sum rule, and find the modes."}, "notes": ["VASP calculated the vibrations at Γ from displacements in BEEF-vdW, for the relaxed crystal."], "caution": "Some of these results are doubtful; see the notes after them.", "values": {"lowest_optical_vibration_at_Γ_in_cm⁻¹": 18, "highest_vibration_at_Γ_without_the_longitudinal_shift_in_cm⁻¹": 113}, "structure": {"cell": {"a": 14.227, "c": 17.731}, "sites": [["Cs", "6a", 0, 0, 0.25], ["Cs", "18e", 0.3764, 0, 0.25], ["Pb", "6b", 0, 0, 0], ["Br", "36f", 0.0308, 0.1914, 0.3982]], "relaxed_in": "BEEF-vdW", "starting_structure": "a measured one from the Crystallography Open Database"}, "notes_on_the_results": {"notes": ["Optical vibrations at Γ in cm⁻¹, each with the element that has the largest share of its kinetic energy: 18 (×2, 66% Cs), 30 (×2, 41% Br), 31 (87% Cs), 33 (55% Cs), 35 (×2, 88% Cs), 35 (37% Pb), 36 (78% Cs), 36 (×2, 64% Cs), 37 (×2, 98% Cs), 40 (49% Cs), 40 (54% Br), 41 (×2, 62% Cs), 44 (×2, 84% Cs), 44 (61% Cs), 47 (57% Br), 48 (68% Br), 49 (×2, 50% Cs), 49 (87% Br), 51 (×2, 88% Cs), 53 (×2, 91% Br), 53 (51% Cs), 55 (76% Br), 57 (×2, 80% Br), 59 (×2, 79% Br), 61 (×2, 70% Br), 62 (80% Cs), 64 (×2, 81% Br), 68 (×2, 95% Br), 71 (×2, 72% Br), 74 (×2, 83% Br), 74 (57% Br), 79 (100% Br), 79 (×2, 45% Pb), 80 (100% Br), 84 (52% Cs), 86 (46% Cs), 88 (51% Pb), 91 (×2, 99% Br), 94 (×2, 58% Br), 97 (×2, 96% Br), 111 (99% Br), 113 (100% Br). In a polar crystal these are the transverse frequencies.", "The lowest frequency is too near zero to tell whether the crystal would distort, since for such a vibration a real one under 20 cm⁻¹ can't be told from an imaginary one.", "Each element's frequency in cm⁻¹, if one of its atoms moved in every primitive cell, all in step, with the other atoms held, as a root mean square over sites and directions: Cs 47, Pb 65 and Br 69. The root mean square of all the frequencies at Γ, with the three acoustic ones as zero, is 62 cm⁻¹."], "on_the_method": {"caveats": ["The lowest frequency is too near zero to tell whether the crystal would distort, since for such a vibration a real one under 20 cm⁻¹ can't be told from an imaginary one."]}}, "run_times": {"this_calculation": ["VASP, BEEF-vdW forces in one displaced cell for Γ phonons, 11 runs (22 atoms, 3×3×3 k-mesh): 7.5 to 15 min each on 16 vCPUs, summing to 2.1 h."]}}